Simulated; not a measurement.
{"formula": "Sr2AlGeP", "space_group": "P2_1/m", "property": "point defect", "of": {"defect": "Mg on Al's site"}, "method": {"name": "r²SCAN+rVV10 supercell at one k-point, searched from several starting structures in PBEsol, corrected for its size, and set against HSE06's band edges", "program": "VASP 6.6.1, with our DFT code for the band edges and the permittivity, and pydefect 0.10.1 for the correction", "known_error": "Twenty-four acceptors' levels were 0.26 eV from measured ones on average, and mostly too deep; formation energies were 0.5 eV off for Schottky and Frenkel pairs, nearly all in halides, and a like calculation of neutral oxygen vacancies was 0.8 eV off."}, "notes": ["Charges from +1 to −1 were calculated, in a supercell of 50 atoms whose images lie 10.9 Å apart. There, at one mean-value k-point, away from Γ, VASP relaxed ten defect structures with PBEsol, and then, with r²SCAN+rVV10, the best at each charge that the defect held. A relaxation stops, often at its first step in the second functional, once it is predicted to gain under 4 meV more in the first or 8 meV in the second, and that gain is counted. One that runs out of steps may have up to 50 meV left. The size correction (after Kumagai and Oba) uses a static permittivity of 17 to 22 by axis.", "Only the nearest neighbours are listed, so longer bonds may be left out."], "caution": "Some of these results are doubtful; see the notes after them.", "structure": {"cell": {"a": 7.521, "b": 4.246, "c": 9.296, "beta": 107.16}, "sites": [["Sr", "2e", 0.176, 0.25, 0.4004], ["Sr", "2e", 0.2295, 0.25, 0.9625], ["Al", "2e", 0.5078, 0.25, 0.7311], ["Ge", "2e", 0.6812, 0.25, 0.3031], ["P", "2e", 0.8235, 0.25, 0.8238]], "relaxed_in": "r²SCAN+rVV10", "starting_structure": "a calculated one from the Alexandria database"}, "values": {"host_band_gap_eV": 0.68, "stable_charges": [0, -1], "transition_levels": [{"charges": "0/-1", "above_valence_band_eV": 0.01, "below_conduction_band_eV": 0.68, "kind": "shallow acceptor"}], "formation_energy_with_fermi_level_at_valence_band_top_eV": {"0": 1.1, "-1": 1.11}, "formation_energy_with_fermi_level_in_mid_gap_eV": 0.77, "growth_for_these_energies": {"favours_the_defect": "most", "chemical_potentials_from_elements_at_0_K_eV": {"Mg": -0.47, "Al": -0.23}, "in_equilibrium_with": ["the phases into which the crystal would decompose, in its place", "solid SrAlGe (structure by analogy)", "solid SrMgGe (structure by analogy)"]}}, "ground_state": {"method": "r²SCAN+rVV10", "program": "our DFT code", "energy_above_hull_meV_per_atom": 47, "magnetic_order": "none"}, "notes_on_the_results": {"notes": ["Aligned by the mean electrostatic potential, HSE06's valence-band top lies 0.20 eV below r²SCAN+rVV10's, and its conduction-band bottom 0.09 eV above r²SCAN+rVV10's, whose gap is 0.40 eV with the supercell's settings. Unless it is said below, a deep level stays put while those edges move, so its depth changes by that edge's shift.", "The level (0/−1) is shallow: no deeper state of its hole was found by a search that began in PBEsol, and a hydrogen-like model with a calculated band mass of 0.25 free-electron masses binds it by under 0.01 eV.", "At a charge of −1, it has 1 P at 2.41 Å and 2 Ge at 2.66 Å, where Al had 1 P at 2.27 Å and 2 Ge at 2.52 Å.", "These energies put the crystal 47 meV per atom above its competing phases of other formulas, so it is taken as level with them, which narrows the chemical potentials' range or fixes them.", "With the Fermi level at the valence-band top, the formation energy is 2.00 eV at a charge of +1. By these runs that charge is never stable, and in a larger cell the defect may not keep it.", "The remaining notes are on the crystal's structure and ground state.", "In r²SCAN+rVV10, a gap as narrow as this crystal's is often half the real one, or less."]}, "run_times": {"this_property": ["Our DFT code, r²SCAN single point, 2 runs (10 atoms): 9 s (36 k-points) and 24 s (144 k-points) on 4 vCPUs (AMD EPYC).", "Our DFT code, r²SCAN single point with band energies (10 atoms, 84 k-points, bands at 142 k-points): 16 s on 16 vCPUs (AMD EPYC).", "Our DFT code, r²SCAN single point with band energies, 3 runs (10 atoms, 84 k-points): from 18 s to 19 s (both of those: bands at 30 k-points) on 4 vCPUs (AMD EPYC), summing to 55 s.", "Our DFT code, HSE06 single point with band energies (10 atoms, 48 k-points, bands at 4 k-points): 1.9 min on 16 vCPUs (Intel Xeon).", "Our DFT code, r²SCAN single point with band energies (10 atoms, 72 k-points, bands at 4 k-points): 12 s on 4 vCPUs (Intel Xeon).", "Our DFT code, r²SCAN DFPT Γ-point phonons, permittivity and Born charges with their ground state (10 atoms, 84 k-points, 360-point k-mesh for the density and further k-points of its own for the field's response): 4.4 min on 16 vCPUs (Intel Xeon).", "pydefect, finite-size charge corrections, 9 runs: 2 to 3 s each on 4 vCPUs (AMD EPYC), summing to 22 s.", "Its runs, timed or not, include those on the perfect crystal, and any on an element, but not those behind its hull of competing phases."]}}